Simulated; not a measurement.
{"formula": "Pr2Mn3Sb4S12", "space_group": "P-1", "property": "electric field gradients and quadrupole couplings", "method": {"name": "r²SCAN", "program": "our DFT code", "known_error": "In our tests on 74 crystals, none a known magnet or with a U, 83 quadrupole couplings lay typically 10% from the measured ones, but small ones can be far off, and in four salts with nearly degenerate d orbitals Fe's Mössbauer splittings were mostly 1.6 to 3 times too large."}, "notes": ["The gradients are for atoms at rest. Vzz is the tensor's principal value of largest size. A coupling is the size of eQVzz/h, for the isotope's tabulated quadrupole moment Q (Stone, IAEA, INDC(NDS)-0833, 2021). A site's number counts its element's sites in the structure's order.", "Spin–orbit coupling is left out, which can move the gradients at and beside Sb. In our tests it moved some heavy elements' by next to nothing, and Bi's in Bi₂Se₃ by over half.", "The gradients are those of the magnetic state, whose order, uneven filling of the orbitals or slight distortion can give a site a gradient or an asymmetry that the structure's symmetry forbids. Where it makes a site's atoms differ, the largest is given. An NQR line leaves out the hyperfine field of that order, which would split it.", "Any hyperfine field from the 4f moments of Pr is left out.", "The remaining notes are on the crystal's structure and ground state.", "Pr is calculated as trivalent, with its 4f electrons held in the core, so their moment and levels are left out. Its PAW file is pslibrary's, regenerated with an added f projector that was set by agreement with VASP.", "The ground state's values with spin–orbit coupling are our DFT code's without it, plus the changes that VASP finds in r²SCAN, since our DFT code can't add it with our PAW files that hold 4f electrons in the core.", "r²SCAN can choose the wrong magnetic order, or give one to a crystal that really has none."], "caution": "Some of these results are doubtful; see the notes after them.", "structure": {"cell": {"a": 3.925, "b": 10.238, "c": 12.189, "alpha": 93.56, "beta": 98.19, "gamma": 100.91}, "sites": [["Pr", "2i", 0.1187, 0.3441, 0.861], ["Mn", "1a", 0, 0, 0], ["Mn", "2i", 0.2297, 0.9952, 0.3831], ["Sb", "2i", 0.2702, 0.7378, 0.8199], ["Sb", "2i", 0.4735, 0.6653, 0.4494], ["S", "2i", 0.0953, 0.4722, 0.6493], ["S", "2i", 0.136, 0.0842, 0.1967], ["S", "2i", 0.1847, 0.8629, 0.5442], ["S", "2i", 0.2633, 0.439, 0.1038], ["S", "2i", 0.4139, 0.8223, 0.0224], ["S", "2i", 0.4864, 0.195, 0.709]], "relaxed_in": "r²SCAN", "starting_structure": "a measured one from the Crystallography Open Database"}, "values": {"sites": {"Pr": {"Vzz_1e21_V_per_m2": null}, "Mn1": {"Vzz_1e21_V_per_m2": -6.07, "asymmetry": 0.25, "isotope": "55Mn", "quadrupole_coupling_size_MHz": 48.5, "highest_NQR_line_MHz": 14.4}, "Mn2": {"Vzz_1e21_V_per_m2": -4.15, "asymmetry": 0.28, "isotope": "55Mn", "quadrupole_coupling_size_MHz": 33.1, "highest_NQR_line_MHz": 9.8}, "Sb1": {"Vzz_1e21_V_per_m2": -15.4, "asymmetry": 0.22, "Vzz_axis": "at 14° to its shortest bond (to S)", "isotope": "121Sb", "quadrupole_coupling_size_MHz": 202, "highest_NQR_line_MHz": 59.9}, "Sb2": {"Vzz_1e21_V_per_m2": -20.0, "asymmetry": 0.37, "Vzz_axis": "at 37° to its shortest bond (to S)", "isotope": "121Sb", "quadrupole_coupling_size_MHz": 263, "highest_NQR_line_MHz": 76.9}, "S1": {"Vzz_1e21_V_per_m2": -9.34, "asymmetry": 0.86, "isotope": "33S", "quadrupole_coupling_size_MHz": 15.7, "highest_NQR_line_MHz": 8.75}, "S2": {"Vzz_1e21_V_per_m2": -5.55, "asymmetry": 0.52, "isotope": "33S", "quadrupole_coupling_size_MHz": 9.32, "highest_NQR_line_MHz": 4.87}, "S3": {"Vzz_1e21_V_per_m2": 4.8, "asymmetry": 0.75, "isotope": "33S", "quadrupole_coupling_size_MHz": 8.05, "highest_NQR_line_MHz": 4.39}, "S4": {"Vzz_1e21_V_per_m2": -5.75, "asymmetry": 0.44, "isotope": "33S", "quadrupole_coupling_size_MHz": 9.64, "highest_NQR_line_MHz": 4.98}, "S5": {"Vzz_1e21_V_per_m2": 8.99, "asymmetry": 0.08, "isotope": "33S", "quadrupole_coupling_size_MHz": 15.1, "highest_NQR_line_MHz": 7.55}, "S6": {"Vzz_1e21_V_per_m2": 10.1, "asymmetry": 0.3, "isotope": "33S", "quadrupole_coupling_size_MHz": 17.0, "highest_NQR_line_MHz": 8.64}}}, "ground_state": {"method": "r²SCAN", "program": "our DFT code", "energy_above_hull_meV_per_atom": 9, "magnetic_order_without_4f_moments": "antiferromagnetic"}, "notes_on_the_results": {"notes": ["In 10²¹ V/m², Vzz comes out as −5.61 (asymmetry 0.49) at Pr. That isn't given as a value, since the 4f electrons are frozen as a round shell, which leaves out their own gradient.", "By Löwdin's projections, Sb1's p orbital along the axis of Vzz holds 0.83 electrons, and the two across it 0.73 each on average; Sb2's p orbital along the axis of Vzz holds 0.89 electrons, and the two across it 0.74 each on average. These counts move charge from anions to cations, so they compare only between sites with like neighbours, and to about 0.03 electron. In our tests an imbalance of under 0.2 electron followed the gradient poorly.", "Where the asymmetry is near 1, Vzz's sign and axis say little.", "The remaining notes are on the crystal's structure and ground state.", "The crystal's relaxation began in space group C2/m with 21 atoms in the primitive cell, and didn't keep that symmetry.", "Without a U, the gap in r²SCAN of a compound with moments on an open d shell can be several times too narrow."]}, "run_times": {"this_property": ["Our DFT code, r²SCAN single point with electric field gradients (42 atoms, 48 k-points, spin-polarised): 1.8 min on 16 vCPUs (AMD EPYC).", "Our DFT code, r²SCAN single point (42 atoms, 48 k-points, spin-polarised): 2.2 min on 16 vCPUs (AMD EPYC).", "Together these used 63 vCPU-minutes."]}}